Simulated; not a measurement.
{"formula": "SiC", "space_group": "P6_3mc", "property": "a dopant's or impurity's charge states, levels and formation energy", "of": {"defect": "Ge on Si's site", "site": ["Si", "2b", "1/3", "2/3", 0.2501]}, "series": ["Guests on Si's site in SiC (P6_3mc)", "Ge on Si's site in different crystals"], "results": {"r²SCAN": {"method": {"name": "r²SCAN supercell at one k-point, searched from several starting structures in PBEsol, corrected for its size, and set against HSE06's band edges, with the energies of the states that are stable or nearly so from a larger supercell of 184 atoms", "program": "VASP 6.6.1 for the supercells and the alignment of the band edges, and our DFT code for the host's permittivities, gap in HSE06 and competing phases, with our own scripts for the search, the relaxations and the size correction", "known_error": "As it's run here, against 16 measured levels of s and p elements on a site (12 in Si or Ge), this method was 0.09 eV off on average, or 7% of the gap (34% at worst), where guessing mid-gap is 31% off. That passed our mark. It gave no value for 2 more. The tests of the method as it's run here weren't blind: the calculation, and our rules for which values count, were refined after results on those cases had been seen, though nothing was fitted to them. Formation energies were checked only for 8 interstitial 3d metals in Si, and were 0.43 eV (16%) from measured ones on average, and mostly too low.", "formation_energies": "They are VASP's, all lowered by 0.04 eV, which is our DFT code's difference from it on single points at a charge of 0, each with its own elements. That is because VASP's PAW files here are lighter."}, "values": {"host_band_gap_in_HSE06_eV": 3.14, "stable_charges": [0], "transition_levels": [], "formation_energy_with_fermi_level_at_valence_band_top_eV": {"0": 0.8}, "formation_energy_with_fermi_level_in_mid_gap_eV": 0.8, "growth_for_these_energies": {"favours_the_defect": "most", "chemical_potentials_from_elements_at_0_K_eV": {"Ge": 0.0, "Si": -0.59}, "in_equilibrium_with": ["elemental C", "elemental Ge"]}}, "bader_charges": {"method": "Bader's partition of r²SCAN's density in our DFT code, on VASP's structures and spins, in units of e. They are usually much smaller than formal charges.", "by_the_cell's_charge": {"0": {"guest": 1.52, "atom_that_it_replaces": 2.88, "nearest_neighbours": [{"element": "C", "count": 4, "mean_charge": -2.57, "in_the_perfect_crystal": -2.89}]}}}, "second_code": {"method": "Our DFT code repeated the stable states in r²SCAN as single points on VASP's structures and spins, with its own PAW files and its own energies of the elements. It then searched each for a lower electronic state, with the spin free and the atoms held. The structures, the band edges, any change in a larger supercell and any hydrogen-like estimate are taken from the first calculation, so those aren't checked.", "formation_energy_from_the_elements_in_mid_gap": {"VASP_eV": 1.44, "dft_eV": 1.39, "difference_as_percent": -3.1}, "search_by_charge": {"0": "It found no state more than 0.05 eV lower."}}}, "HSE06": {"method": {"name": "HSE06 supercell at one k-point, with the atoms relaxed from where r²SCAN left them after a search in PBEsol, and corrected for its size, with r²SCAN's changes of energy in a larger supercell of 184 atoms", "program": "Our DFT code, after the semilocal runs in VASP 6.6.1, with our own scripts for the search, the relaxations and the size correction", "known_error": "As it's run here, against 18 measured levels of s and p elements on a site (13 in Si or Ge), this method was 0.08 eV off on average, or 9% of the gap (36% at worst), and mostly too high, where guessing mid-gap is 32% off. That passed our mark. The tests of the method as it's run here weren't blind: the calculation, and our rules for which values count, were refined after results on those cases had been seen, though nothing was fitted to them."}, "values": {"host_band_gap_eV": 3.14, "stable_charges": [0], "transition_levels": []}, "second_code": {"method": "For a random sample, VASP repeated this study in HSE06 with its own PAW files, from the same structures of r²SCAN's, which it relaxed. It shares the host's gap, the step from the supercell's k-point to the valence-band top, the permittivity and r²SCAN's changes in a larger supercell. It tried only the spins that r²SCAN had, and made no search for a lower state.", "formation_energy_from_the_elements_in_mid_gap": {"dft_eV": 1.35, "VASP_eV": 1.42, "difference_as_percent": 4.7}, "result": "Neither code has a settled deep level."}}, "DD-RSH-CAM": {"method": {"name": "DD-RSH-CAM supercell at one k-point, with the atoms relaxed from where r²SCAN left them after a search in PBEsol, and corrected for its size, with r²SCAN's changes of energy in a larger supercell of 184 atoms", "program": "Our DFT code, after the semilocal runs in VASP 6.6.1, with our own scripts for the search, the relaxations and the size correction", "known_error": "As it's run here, against 16 measured levels of s and p elements on a site (13 in Si or Ge), this method was 0.10 eV off on average, or 10% of the gap (42% at worst), and mostly too high, where guessing mid-gap is 31% off. That passed our mark. It gave no value for 2 more. The tests of the method as it's run here weren't blind: the calculation, and our rules for which values count, were refined after results on those cases had been seen, though nothing was fitted to them."}, "values": {"host_band_gap_eV": 3.34, "stable_charges": [0], "transition_levels": []}, "second_code": {"method": "For a random sample, VASP repeated this study in DD-RSH-CAM with its own PAW files, from the same structures of r²SCAN's, which it relaxed. It shares the host's gap, the step from the supercell's k-point to the valence-band top, the permittivity and r²SCAN's changes in a larger supercell. It tried only the spins that r²SCAN had, and made no search for a lower state.", "result": "Neither code has a settled deep level."}}}, "agreement": "The functionals r²SCAN, HSE06 and DD-RSH-CAM agree that this defect stays neutral, with no donor or acceptor level. These results aren't independent: the hybrids start from r²SCAN's structures and spins, or from each other's, and try no other charge, and r²SCAN takes HSE06's band edges.", "formation_energy_from_the_elements_in_mid_gap": {"about": "The guest comes from its element at 0 K, and any atom that it replaces returns to its own, so no compound limits their chemical potentials. The Fermi level is in the middle of HSE06's gap, and each method has its own lowest charge there. The elements have r²SCAN's structures and magnetic orders in each method, but for weak moments and moves worth under 0.05 eV, and any change that r²SCAN found in a larger supercell is added in each. Unless it's noted otherwise, the r²SCAN and rev-vdW-DF2 values are VASP's, shifted by our DFT code's difference from it on single points in r²SCAN. The HSE06 value comes from the same code and supercells as its levels, with no dispersion forces. The rev-vdW-DF2 value comes from single points in VASP on r²SCAN's structures and spins, at each charge within 0.5 eV of the lowest in r²SCAN. HSE06's and rev-vdW-DF2's formation energies haven't been checked against measurements.", "r²SCAN": {"program": "VASP, shifted towards our DFT code", "charge": 0, "energy_eV": 1.39}, "HSE06": {"program": "our DFT code", "charge": 0, "energy_eV": 1.35, "by_charge_with_fermi_level_at_valence_band_top_eV": {"0": 1.35}}, "rev-vdW-DF2": {"program": "VASP, shifted towards our DFT code", "charge": 0, "energy_eV": 1.44}, "agreement": {"on_the_sign": "they agree", "spread_eV": 0.09, "spread_as_percent_of_the_mean_size": 6}}, "explaining_quantities": {"about": "These are for the first supercell, and the charges that came out stable, except those whose energy is only an estimate. Each functional relaxes from the last one's structure, and stops once it's predicted to gain under 8 meV more (16 in r²SCAN, after its first step), so distances may be a few hundredths of an Å off its own minimum, or still the last one's. One k-point can split bonds that should be equal, by as much as 6% for a soft centre in a narrow gap, and so a splitting of that size doesn't show a real distortion. A guest's move off its site may be false too. Orbitals are Kohn–Sham ones at the supercell's one k-point, which misses the band edges, and count from that functional's own valence-band top with no correction for the cell's charge, so they aren't transition levels. The nearest atoms needn't all be bonded.", "host_band_edges_on_r²SCAN's_structure_with_the_mean_potentials_aligned": {"r²SCAN": {"valence_band_top_eV": 0.0, "conduction_band_bottom_eV": 2.61}, "HSE06": {"valence_band_top_eV": -0.48, "conduction_band_bottom_eV": 2.66}}, "host_static_permittivity_in_r²SCAN_principal_values": [9.8, 9.8, 10.4], "r²SCAN": {"moments_and_shares": "within VASP's atomic spheres", "nearest_atoms_of_the_replaced_atom_Å": {"C": [1.89, 1.89, 1.89, 1.89]}, "by_charge": {"0": {"no_atom_moved_in_this_functional": true, "nearest_atoms_Å": {"C": [1.96, 1.96, 1.96, 1.97]}, "guest_off_its_site_Å": 0.0, "largest_move_of_a_host_atom_Å": 0.08, "the_cell's_moment_μB": 0, "highest_filled_orbital": {"eV": -0.12, "percent_on_the_guest": 1}, "lowest_empty_orbital": {"eV": 3.0, "percent_on_the_guest": 1}}}}, "HSE06": {"moments_and_shares": "Hirshfeld's and Voronoi's, in our DFT code", "nearest_atoms_of_the_replaced_atom_Å": {"C": [1.89, 1.89, 1.89, 1.89]}, "by_charge": {"0": {"nearest_atoms_Å": {"C": [1.95, 1.95, 1.95, 1.96]}, "guest_off_its_site_Å": 0.0, "largest_move_of_a_host_atom_Å": 0.07, "the_cell's_moment_μB": 0, "highest_filled_orbital": {"eV": -0.13, "percent_on_the_guest": 0}, "lowest_empty_orbital": {"eV": 3.54, "percent_on_the_guest": 0}}}}, "DD-RSH-CAM": {"moments_and_shares": "Hirshfeld's and Voronoi's, in our DFT code", "nearest_atoms_of_the_replaced_atom_Å": {"C": [1.89, 1.89, 1.89, 1.89]}, "by_charge": {"0": {"nearest_atoms_Å": {"C": [1.95, 1.95, 1.95, 1.96]}, "guest_off_its_site_Å": 0.0, "largest_move_of_a_host_atom_Å": 0.07, "the_cell's_moment_μB": 0, "highest_filled_orbital": {"eV": -0.14, "percent_on_the_guest": 0}, "lowest_empty_orbital": {"eV": 3.75, "percent_on_the_guest": 0}}}}}, "structure": {"host": {"relaxed_in": "r²SCAN", "relaxed_by": "our DFT code", "cell": {"a": 3.078, "c": 10.077}, "sites": [["Si", "2a", 0, 0, 0], ["Si", "2b", "1/3", "2/3", 0.2501], ["C", "2a", 0, 0, 0.1874], ["C", "2b", "1/3", "2/3", 0.4381]], "starting_structure": "a calculated one from the Alexandria database"}, "defect_in_r²SCAN": {"supercell_vectors_Å": [[0.0, 0.0, 10.077], [9.233, 5.331, 0.0], [0.0, 10.662, 0.0]], "the_16_nearest_atoms_from_the_guest_by_charge_Å": {"0": [["C", 0.0, -1.85, -0.66], ["C", -1.6, 0.92, -0.66], ["C", 1.6, 0.93, -0.66], ["C", 0.0, 0.0, 1.97], ["Si", 1.54, -2.68, 0.0], ["Si", -1.54, -2.68, 0.0], ["Si", 1.55, 2.68, 0.0], ["Si", 3.1, 0.0, 0.0], ["Si", -1.55, 2.68, 0.0], ["Si", -3.1, 0.0, 0.0], ["Si", 0.0, -1.78, 2.53], ["Si", -1.54, 0.89, 2.53], ["Si", 0.0, -1.79, -2.53], ["Si", -1.55, 0.9, -2.53], ["Si", 1.55, 0.89, 2.54], ["Si", 1.55, 0.9, -2.53]]}}}, "notes": {"on all the methods": ["Charges from +2 to −2 were calculated, in a supercell of 96 atoms whose images lie 10.1 Å apart. There, at one mean-value k-point, away from Γ, VASP relaxed 38 defect structures with PBEsol, and then, with r²SCAN, the best at each charge that the defect held. A relaxation stops, often at its first step in the second functional, once it is predicted to gain under 4 meV more in the first or 8 meV in the second (16 after its first step), and that gain is counted. One that runs out of steps may have up to 50 meV left. The size correction (after Kumagai and Oba) uses a static permittivity of 9.8 to 10.4 by axis. Of the structures in PBEsol, 4 began from random distortions on the reported site, at a charge of 0. Where PBEsol left other forms near the best there, the lowest few were relaxed in r²SCAN too. That stage found no clearly lower state that is counted. Each of two sites of Si had its own search through the charges. The numbers here are for the site Si2, on which the defect costs least in r²SCAN, to within 0.1 eV, in mid-gap.", "The levels on the other site are only for information, and are from r²SCAN's energies in the first supercell, counted from HSE06's valence-band top. On Si1 it costs 0.04 eV more in mid-gap, and has no level in the gap.", "An electron that might trap itself beside it wasn't sought.", "Only the nearest neighbours are listed, so longer bonds may be left out.", "An element's sites are numbered in the order in which the structure lists them.", "Every value leaves out spin–orbit coupling, which in r²SCAN hardly changes the host's gap.", "The host was relaxed with its symmetry kept. On a coarser k-mesh that both codes took, VASP's gap with the supercell's PAW files differs from our DFT code's in HSE06 by +0.004 eV (+0.1%), and in DD-RSH-CAM by +0.027 eV (+0.8%).", "DD-RSH-CAM's share of exact exchange comes from the electronic permittivity in r²SCAN, and wasn't made self-consistent. Fitted to the screening in the random-phase approximation on r²SCAN's bands, its inverse range is 1.45 Å⁻¹.", "The search can still miss a lower structure. In 91 settled defects of a random sample, twelve further random starting structures at each charge that they held lowered the least energy at some Fermi level by over 0.1 eV in 11, in r²SCAN's first supercell. The median of those falls was 0.4 eV (17% of the gap), and the largest 1.9 eV. Counting unstable charges too, 27 of 424 states fell by over 0.1 eV. This record's values include no such further random structures.", "To scale any error here, 0.1 eV is 3.2% of this crystal's gap in HSE06. The tests and other runs of ours that the methods' notes cite mostly used earlier builds of the programs."], "on r²SCAN": ["Aligned by the mean electrostatic potential, HSE06's valence-band top lies 0.48 eV below r²SCAN's, and its conduction-band bottom 0.05 eV above r²SCAN's, whose gap is 2.61 eV with the supercell's settings. Unless it is said below, a deep level stays put while those edges move, so its depth changes by that edge's shift.", "With r²SCAN, VASP also relaxed the states that are stable or nearly so in a larger supercell, of 184 atoms whose images lie 13.0 Å apart, and corrected them likewise. That changed their energies by 0.00 eV at 0. The results include those changes, while the structures are the first cell's. Any other charge takes the change of the nearest one that was repeated. Counting from the valence-band top, the first cell alone gave no level in the gap.", "The defect is neutral at every Fermi level, with no level in the gap.", "At a charge of 0, it has 4 C at 1.97 Å, where Si had 4 C at 1.89 Å.", "HSE06 often makes so wide a gap too narrow, by a few tenths of an eV or, in the widest, by over 2 eV, so levels may lie further from one edge or both than is given, and one just inside the true gap may be missed. The edges' error also passes into the formation energies of charged states, and of those with a shallow or localised carrier.", "The chemical potentials rest on energies at 0 K in r²SCAN, by our DFT code, of the elements, the host and any competing phases, each relaxed within its symmetry and searched for lower magnetic states in small cells. Those phases were picked from lists of known and predicted crystals by earlier calculations and learned potentials' estimates, so one may have been missed. Unmeasured cells that seem to be only the host with a little of the guest weren't counted."], "on HSE06": ["Our DFT code then relaxed the perfect cell and one of the defect's structures in HSE06, on the same lattice. The perfect cell's atoms hardly moved. The valence-band top and the gap of 3.14 eV are HSE06's by our DFT code for the crystal's own cell, whose atoms were relaxed likewise, but on a k-mesh and with its symmetry kept. That hardly changed the gap.", "At each structure's end our DFT code searched for a lower electronic state, with the net spin free. The atoms were held in that search, so it can miss a state that is lower only once they have moved. For the states that count it found none more than 0.03 eV lower.", "With r²SCAN, VASP also relaxed the states that are stable or nearly so in a larger supercell, of 184 atoms whose images lie 13.0 Å apart, and corrected them likewise. That changed their energies by 0.00 eV at 0. HSE06 wasn't run in that cell, and its energies at those charges are given the same changes. Any other charge takes the change of the nearest one that was repeated.", "The defect is neutral at every Fermi level, with no level found in the gap. No positive state was found to be stable in the gap. No negative state was found to be stable in the gap.", "Counting from the valence-band top, the study from r²SCAN's energies, in the same gap, has no level in the gap.", "At a charge of 0, it has 4 C at 1.95 Å, where Si had 4 C at 1.89 Å.", "The defect's own relaxation in HSE06 gained 0.01 eV at 0.", "HSE06 often makes so wide a gap too narrow, by a few tenths of an eV or, in the widest, by over 2 eV, so levels may lie further from one edge or both than is given, and one just inside the true gap may be missed."], "on DD-RSH-CAM": ["Our DFT code then relaxed the perfect cell and one of the defect's structures in DD-RSH-CAM, on the same lattice. The perfect cell's atoms hardly moved. The valence-band top and the gap of 3.34 eV are DD-RSH-CAM's by our DFT code for the crystal's own cell, whose atoms were relaxed likewise, but on a k-mesh and with its symmetry kept. That hardly changed the gap. DD-RSH-CAM's share of exact exchange falls from 100% at short range to 15% at long range, which is the inverse of the crystal's electronic permittivity, and is half way between at 0.3 Å.", "At each structure's end our DFT code searched for a lower electronic state, with the net spin free. The atoms were held in that search, so it can miss a state that is lower only once they have moved. For the states that count it found none more than 0.03 eV lower.", "With r²SCAN, VASP also relaxed the states that are stable or nearly so in a larger supercell, of 184 atoms whose images lie 13.0 Å apart, and corrected them likewise. That changed their energies by 0.00 eV at 0. DD-RSH-CAM wasn't run in that cell, and its energies at those charges are given the same changes. Any other charge takes the change of the nearest one that was repeated.", "The defect is neutral at every Fermi level, with no level found in the gap. No positive state was found to be stable in the gap. No negative state was found to be stable in the gap.", "Counting from the valence-band top, the study from r²SCAN's energies, in HSE06's gap of 3.1 eV, has no level in the gap.", "At a charge of 0, it has 4 C at 1.96 Å, where Si had 4 C at 1.89 Å.", "The defect's own relaxation in DD-RSH-CAM gained 0.00 eV at 0."]}, "run_times": ["HSE06 single point, with a search for lower states, in our DFT code (96 atoms): 147 s on 8 vCPUs (AMD EPYC).", "HSE06 relaxation, with a search for lower states, in our DFT code (96 atoms): 65 s on 8 vCPUs (AMD EPYC).", "HSE06 band edges of the host in our DFT code, 2 runs (8 atoms): 6 to 9 s each on 16 vCPUs (AMD EPYC).", "HSE06 relaxation of the host's own cell in our DFT code (8 atoms): 11 s on 8 vCPUs (AMD EPYC).", "HSE06 relaxation, with a search for lower states, in our DFT code (96 atoms): 18 s on one H200.", "DD-RSH-CAM single point, with a search for lower states, in our DFT code (96 atoms): 237 s on 8 vCPUs (AMD EPYC).", "DD-RSH-CAM relaxation, with a search for lower states, in our DFT code (96 atoms): 75 s on 8 vCPUs (AMD EPYC).", "DD-RSH-CAM band edges of the host in our DFT code, 2 runs (8 atoms): 7 to 9 s each on 16 vCPUs (AMD EPYC).", "DD-RSH-CAM relaxation of the host's own cell in our DFT code (8 atoms): 19 s on 8 vCPUs (AMD EPYC).", "DD-RSH-CAM relaxation, with a search for lower states, in our DFT code (96 atoms): 18 s on one H200.", "HSE06 single point of a reference in our DFT code, 2 runs (2 atoms): 7 to 22 s each on 8 vCPUs (AMD EPYC).", "r²SCAN single point, with a search for lower states, in our DFT code, 2 runs (96 atoms): 39 to 43 s each on 8 vCPUs (AMD EPYC).", "r²SCAN single point of a reference in our DFT code, 2 runs (2 atoms): 2 to 4 s each on 8 vCPUs (AMD EPYC)."]}